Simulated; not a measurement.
{"formula": "TiAg", "space_group": "P4/nmm", "property": "relaxed structure and ground state", "method": {"name": "PBE", "program": "VASP 6.6.1", "in_general": "The crystal is relaxed with density functional theory in VASP, a plane-wave PAW code, using PBE, a GGA functional, with spin. DFT starts from a learned potential's guess (PET-MAD or PET-OMat) where that lies near the starting structure, and from the starting structure too where the guess goes far. A few collinear magnetic orders are tried wherever a moment survives, and the relaxation keeps the starting symmetry unless such an order lowers it. All this is at 0 K, for perfectly ordered crystals, without zero-point energy, spin–orbit coupling, a Hubbard U or long-range dispersion forces. VASP gives the energies, forces and stresses, and our own optimiser moves the atoms and the cell, with the stress corrected for the finite cutoff."}, "values": {"volume_Å3_per_atom": 17.49, "density_g_per_cm3": 7.39, "formation_energy_eV_per_atom": -0.072, "band_gap_eV": 0.0, "magnetic_order": "none"}, "structure": {"origin_choice": 2, "cell": {"a": 2.92, "c": 8.208}, "sites": [["Ti", "2c", 0.25, 0.25, 0.1148], ["Ag", "2c", 0.25, 0.25, 0.6291]], "relaxed_in": "PBE", "starting_structure": "a calculated one from the Materials Project", "before_relaxation": {"space_group": "P4/nmm", "origin_choice": 2, "cell": {"a": 2.904, "c": 8.133}, "sites": [["Ti", "2c", 0.25, 0.25, 0.1165], ["Ag", "2c", 0.25, 0.25, 0.6267]]}}, "notes_on_the_results": {"notes": ["Relaxed TiAg: space group P4/nmm, 4 atoms in the primitive cell, 17.49 Å³ per atom, 7.39 g/cm³", "Neighbours: Ti has 8 Ti (4 at 2.80 and 4 at 2.92 Å) and 4 Ag at 2.95 Å [cuboctahedron]. Ag has 8 Ag (4 at 2.92 and 4 at 2.96 Å) and 4 Ti at 2.95 Å [cuboctahedron].", "Formation energy: −0.072 eV per atom, from hcp Ti (space group P6_3/mmc) and fcc Ag (space group Fm-3m).", "Magnetism: no moments. No lower state came from starting with parallel spins.", "Band gap (PBE): none, so it is a metal. The density of states at the Fermi level, averaged over about 0.1 eV, is 0.40 per eV per atom."]}, "run_times": {"this_calculation": ["VASP, PBE single point, 3 runs (4 atoms, light settings): from 18 s (324 k-points) to 30 s (324 k-points, spin-polarised) on 16 vCPUs (AMD EPYC), summing to 73 s.", "The learned potential PET-OMat, finite-difference Hessian to precondition DFT's relaxation, 2 runs (4 atoms): 8 s each on 4 vCPUs.", "VASP, PBE relaxation, 2 runs (4 atoms): 71 s (294 k-points, 4 steps) and 1.9 min (1,568 k-points, 3 steps) on 16 vCPUs (AMD EPYC).", "VASP, PBE single point with band energies (4 atoms, 600 k-points, bands at 164 k-points): 44 s on 16 vCPUs (AMD EPYC).", "Together these used 81 vCPU-minutes."]}}